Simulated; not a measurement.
{"formula": "Na2IrO3", "space_group": "C2/m", "property": "cell", "units": {"volume": "Å³ per atom", "a": "Å", "b": "Å", "c": "Å", "β": "degrees"}, "notes": ["A calculated cell leaves out zero-point and thermal expansion, unless its method names them.", "The starting structure is a calculated one from the Materials Project, with 12 atoms in the primitive cell.", "Each ground state has the lowest of a few collinear magnetic orders, which needn't be the real crystal's.", "A method without structure_from relaxed the crystal itself. Its time sums all of its runs on this crystal, with any search of magnetic orders. A method with structure_from starts from that ground state, whose runs its time leaves out, and so does one with relaxed_again_from, which then relaxes the crystal by its own method. Runs on elements and free atoms, which many crystals share, are mostly left out too. Machines differ, so like runs' times can differ severalfold. K-points are counted before symmetry."], "notes_on_several_methods": [{"methods": ["LDA", "AM05", "BLYP", "PBE", "PBEsol", "revPBE", "RPBE", "BEEF-vdW", "optB86b-vdW", "optB88-vdW", "PBE+D3", "rev-vdW-DF2", "revPBE+D3", "rVV10", "vdW-DF-cx", "vdW-DF2", "vdW-DF3-opt2", "MS2", "revTPSS", "r²SCAN", "r²SCAN+D3", "r²SCAN+D4", "r²SCAN+rVV10", "SCAN"], "note": "The ground state's runs didn't search the filling of the open d or f shell, so a state of lower energy, perhaps with a gap, may have been missed."}], "calculated": {"the local density approximation": [{"method": "LDA", "program": "our DFT code", "values": {"volume": 10.74, "a": 5.399, "b": 9.305, "c": 5.448, "β": 109.62}, "magnetic_order": "ferromagnetic, undecided", "vCPU_hours": 1.1, "longest_run": "Our DFT code, LDA single point (12 atoms, 160 k-points, spin-polarised, light settings): 46 s on 4 vCPUs (AMD EPYC)"}], "GGAs": [{"method": "AM05", "program": "VASP 6.6.1", "values": {"volume": 11.4, "a": 5.479, "b": 9.464, "c": 5.598, "β": 109.49}, "magnetic_order": "ferromagnetic, undecided"}, {"method": "BLYP", "program": "our DFT code", "values": {"volume": 12.08, "a": 5.595, "b": 9.666, "c": 5.691, "β": 109.64}, "magnetic_order": "antiferromagnetic, undecided", "vCPU_hours": 0.9, "longest_run": "Our DFT code, BLYP single point (12 atoms, 135 k-points, spin-polarised, light settings): 55 s on 4 vCPUs (AMD EPYC)"}, {"method": "PBE", "program": "our DFT code", "values": {"volume": 11.72, "a": 5.533, "b": 9.564, "c": 5.641, "β": 109.55}, "magnetic_order": "antiferromagnetic, undecided", "vCPU_hours": 0.96, "longest_run": "Our DFT code, PBE single point (12 atoms, 135 k-points, spin-polarised, light settings): 49 s on 4 vCPUs (AMD EPYC)"}, {"method": "PBEsol", "program": "our DFT code", "values": {"volume": 11.27, "a": 5.468, "b": 9.439, "c": 5.56, "β": 109.56}, "magnetic_order": "ferromagnetic, undecided", "vCPU_hours": 1.1, "longest_run": "Our DFT code, PBEsol single point (12 atoms, 135 k-points, spin-polarised, light settings): 95 s on 4 vCPUs (AMD EPYC)"}, {"method": "revPBE", "program": "our DFT code", "values": {"volume": 12.1, "a": 5.578, "b": 9.649, "c": 5.72, "β": 109.47}, "magnetic_order": "antiferromagnetic, undecided", "vCPU_hours": 0.89, "longest_run": "Our DFT code, revPBE single point (12 atoms, 135 k-points, spin-polarised, light settings): 47 s on 4 vCPUs (AMD EPYC)"}, {"method": "RPBE", "program": "our DFT code", "values": {"volume": 12.18, "a": 5.59, "b": 9.67, "c": 5.737, "β": 109.46}, "magnetic_order": "antiferromagnetic, undecided", "vCPU_hours": 1.2, "longest_run": "Our DFT code, RPBE single point with band energies (24 atoms, 324 k-points, bands at 247 k-points, spin-polarised): 61 s on 16 vCPUs (Intel Xeon)"}], "GGAs with dispersion forces": [{"method": "BEEF-vdW", "program": "VASP 6.6.1", "values": {"volume": 11.83, "a": 5.55, "b": 9.596, "c": 5.656, "β": 109.52}, "magnetic_order": "ferromagnetic, undecided"}, {"method": "optB86b-vdW", "program": "VASP 6.6.1", "values": {"volume": 11.37, "a": 5.491, "b": 9.476, "c": 5.566, "β": 109.53}, "magnetic_order": "ferromagnetic, undecided"}, {"method": "optB88-vdW", "program": "VASP 6.6.1", "values": {"volume": 11.45, "a": 5.508, "b": 9.505, "c": 5.572, "β": 109.58}, "magnetic_order": "ferromagnetic, undecided"}, {"method": "PBE+D3", "program": "our DFT code", "values": {"volume": 11.29, "a": 5.483, "b": 9.459, "c": 5.545, "β": 109.6}, "magnetic_order": "ferromagnetic, undecided", "vCPU_hours": 1.0, "longest_run": "Our DFT code, PBE+D3 single point (24 atoms, 96 k-points, spin-polarised, light settings): 23 s on 16 vCPUs (AMD EPYC)"}, {"method": "rev-vdW-DF2", "program": "VASP 6.6.1", "values": {"volume": 11.41, "a": 5.495, "b": 9.484, "c": 5.574, "β": 109.53}, "magnetic_order": "ferromagnetic, undecided"}, {"method": "revPBE+D3", "program": "our DFT code", "values": {"volume": 11.26, "a": 5.479, "b": 9.451, "c": 5.537, "β": 109.57}, "magnetic_order": "ferromagnetic, undecided", "vCPU_hours": 0.96, "longest_run": "Our DFT code, revPBE+D3 single point (24 atoms, 405 k-points, spin-polarised): 24 s on 16 vCPUs (AMD EPYC)"}, {"method": "rVV10", "program": "VASP 6.6.1", "values": {"volume": 11.67, "a": 5.549, "b": 9.576, "c": 5.598, "β": 109.65}, "magnetic_order": "ferromagnetic, undecided"}, {"method": "vdW-DF-cx", "program": "VASP 6.6.1", "values": {"volume": 11.41, "a": 5.489, "b": 9.479, "c": 5.584, "β": 109.47}, "magnetic_order": "ferromagnetic, undecided"}, {"method": "vdW-DF2", "program": "VASP 6.6.1", "values": {"volume": 12.13, "a": 5.621, "b": 9.7, "c": 5.671, "β": 109.68}, "magnetic_order": "ferromagnetic, undecided"}, {"method": "vdW-DF3-opt2", "program": "VASP 6.6.1", "values": {"volume": 11.32, "a": 5.484, "b": 9.461, "c": 5.556, "β": 109.54}, "magnetic_order": "ferromagnetic, undecided"}], "meta-GGAs": [{"method": "LAK", "program": "VASP 6.6.1", "values": {"volume": 11.32, "a": 5.54, "b": 9.373, "c": 5.555, "β": 109.62}, "magnetic_order": "ferromagnetic, undecided"}, {"method": "MS2", "program": "VASP 6.6.1", "notes": ["In our tests on magnetic metals, MS2's runs in VASP on one structure settled in states up to 0.17 eV per atom apart."], "values": {"volume": 11.24, "a": 5.463, "b": 9.439, "c": 5.55, "β": 109.56}, "magnetic_order": "ferromagnetic, undecided"}, {"method": "revTPSS", "program": "VASP 6.6.1", "values": {"volume": 11.45, "a": 5.488, "b": 9.49, "c": 5.595, "β": 109.48}, "magnetic_order": "ferromagnetic, undecided"}, {"method": "r²SCAN", "program": "our DFT code", "values": {"volume": 11.26, "a": 5.471, "b": 9.458, "c": 5.545, "β": 109.6}, "magnetic_order": "antiferromagnetic, undecided", "vCPU_hours": 1.5, "H100_GPU_hours": 0.0033, "longest_run": "Our DFT code, r²SCAN single point with band energies (24 atoms, 405 k-points, bands at 244 k-points, spin-polarised): 1.9 min on 16 vCPUs (Intel Xeon)"}, {"method": "r²SCAN+D3", "program": "our DFT code", "values": {"volume": 11.08, "a": 5.45, "b": 9.417, "c": 5.5, "β": 109.65}, "magnetic_order": "antiferromagnetic, undecided", "vCPU_hours": 1.5, "longest_run": "Our DFT code, r²SCAN+D3 single point with band energies (24 atoms, 405 k-points, bands at 18 k-points, spin-polarised): 63 s on 16 vCPUs (Intel Xeon)"}, {"method": "r²SCAN+D4", "program": "our DFT code", "values": {"volume": 11.16, "a": 5.46, "b": 9.437, "c": 5.519, "β": 109.64}, "magnetic_order": "antiferromagnetic, undecided", "vCPU_hours": 1.2, "longest_run": "Our DFT code, r²SCAN+D4 single point with band energies (24 atoms, 405 k-points, bands at 244 k-points, spin-polarised): 46 s on 16 vCPUs (AMD EPYC)"}, {"method": "r²SCAN+rVV10", "program": "our DFT code", "values": {"volume": 11.11, "a": 5.454, "b": 9.425, "c": 5.509, "β": 109.63}, "magnetic_order": "antiferromagnetic, undecided", "vCPU_hours": 1.7, "longest_run": "Our DFT code, r²SCAN+rVV10 single point with density of states (24 atoms, 75 k-points, 600-point k-mesh for the density of states, spin-polarised): 66 s on 16 vCPUs (Intel Xeon)"}, {"method": "SCAN", "program": "VASP 6.6.1", "values": {"volume": 11.13, "a": 5.455, "b": 9.422, "c": 5.518, "β": 109.66}, "magnetic_order": "ferromagnetic, undecided"}], "hybrid functionals": [{"method": "B3LYP", "program": "our DFT code", "values": {"volume": 11.57, "a": 5.51, "b": 9.496, "c": 5.628, "β": 109.44}, "magnetic_order": "ferromagnetic", "vCPU_hours": 74, "H100_GPU_hours": 0.0011, "longest_run": "Our DFT code, B3LYP relaxation (24 atoms, 72 k-points, spin-polarised, 10 steps): 83 min on 32 vCPUs (AMD EPYC)"}, {"method": "HSE06", "program": "our DFT code", "values": {"volume": 11.25, "a": 5.45, "b": 9.392, "c": 5.589, "β": 109.33}, "magnetic_order": "ferromagnetic", "vCPU_hours": 96, "H100_GPU_hours": 0.0011, "longest_run": "Our DFT code, HSE06 relaxation (24 atoms, 72 k-points, spin-polarised, 8 steps): 1.9 h on 32 vCPUs (AMD EPYC)"}, {"method": "HSE06+D3", "program": "our DFT code", "values": {"volume": 10.76, "a": 5.391, "b": 9.282, "c": 5.469, "β": 109.41}, "magnetic_order": "ferromagnetic", "vCPU_hours": 52, "longest_run": "Our DFT code, HSE06+D3 relaxation (24 atoms, 72 k-points, spin-polarised, 7 steps): 46 min on 32 vCPUs (AMD EPYC)"}, {"method": "HSEsol", "program": "our DFT code", "values": {"volume": 10.96, "a": 5.411, "b": 9.32, "c": 5.529, "β": 109.35}, "magnetic_order": "ferromagnetic", "vCPU_hours": 124, "H100_GPU_hours": 0.0011, "longest_run": "Our DFT code, HSEsol relaxation (24 atoms, 72 k-points, spin-polarised, 9 steps): 97 min on 32 vCPUs (Intel Xeon)"}, {"method": "PBE0", "program": "our DFT code", "values": {"volume": 11.24, "a": 5.45, "b": 9.39, "c": 5.588, "β": 109.32}, "magnetic_order": "ferromagnetic", "vCPU_hours": 78, "H100_GPU_hours": 0.0011, "longest_run": "Our DFT code, PBE0 relaxation (24 atoms, 72 k-points, spin-polarised, 8 steps): 85 min on 32 vCPUs (AMD EPYC)"}, {"method": "r²SCAN0", "program": "our DFT code", "values": {"volume": 10.95, "a": 5.453, "b": 9.227, "c": 5.532, "β": 109.25}, "magnetic_order": "ferromagnetic", "vCPU_hours": 84, "H100_GPU_hours": 0.0011, "longest_run": "Our DFT code, r²SCAN0 relaxation (24 atoms, 72 k-points, spin-polarised, 8 steps): 84 min on 32 vCPUs (Intel Xeon)"}, {"method": "r²SCANh", "program": "our DFT code", "values": {"volume": 11.13, "a": 5.448, "b": 9.386, "c": 5.54, "β": 109.42}, "magnetic_order": "ferromagnetic", "vCPU_hours": 68, "H100_GPU_hours": 0.0011, "longest_run": "Our DFT code, r²SCANh relaxation (24 atoms, 72 k-points, spin-polarised, 9 steps): 65 min on 32 vCPUs (AMD EPYC)"}]}, "without_a_value": [{"methods": ["r²SCAN-L in VASP"], "why": "Our set-up doesn't run it."}, {"methods": ["OFR2 in VASP"], "why": "Our set-up doesn't run it."}]}